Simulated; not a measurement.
{"formula": "CaMgSi2O6", "space_group": "C2/c", "property": "the elastic constants, and the bulk, shear and Young's moduli", "method": {"name": "small strains, starting from the crystal as relaxed in vdW-DF3-opt2", "program": "VASP 6.6.1", "run_in": "vdW-DF3-opt2", "as_run": ["VASP strained the relaxed crystal, in vdW-DF3-opt2."], "in_general": "The cell is strained slightly along each independent direction, its atoms are relaxed, and the elastic constants are read from the stresses, in the ground state's own method and magnetic order. The moduli are Hill's means for a dense polycrystal at 0 K. They say how a perfect crystal gives at first, and nothing of when it yields or breaks. Our DFT code, VASP or ABINIT gives the forces and stresses, and our own scripts fit the constants to them. Outside our DFT code they also relax the atoms, and they correct VASP's stress for its cutoff."}, "notes": ["VASP strained the relaxed crystal, in vdW-DF3-opt2."], "values": {"bulk_modulus_in_GPa": 113, "shear_modulus_in_GPa": 70, "Young's_modulus_in_GPa": 175}, "structure": {"cell": {"a": 9.782, "b": 8.894, "c": 5.266, "beta": 105.63}, "sites": [["Ca", "4e", 0, 0.1972, 0.25], ["Mg", "4e", 0, 0.591, 0.25], ["Si", "8f", 0.2137, 0.0945, 0.7703], ["O", "8f", 0.1151, 0.4112, 0.142], ["O", "8f", 0.1378, 0.2519, 0.6751], ["O", "8f", 0.1481, 0.0211, 0.008]], "relaxed_in": "vdW-DF3-opt2", "starting_structure": "a measured one from the Crystallography Open Database"}, "notes_on_the_results": {"notes": ["Elastic constants in GPa (atoms relaxed under strains of about 1%, x along a and y in the plane of a and b): C₁₁ = 212, C₁₂ = 75.5, C₁₃ = 59.3, C₂₂ = 176, C₂₃ = 63.1, C₃₃ = 263, C₄₄ = 79.3, C₅₅ = 55.7, C₆₆ = 75.9, C₁₅ = 18.0, C₂₅ = 9.3, C₃₅ = 20.4, C₄₆ = 4.1.", "A polycrystal, by Hill's mean: bulk modulus 113 GPa, shear modulus 70.5 GPa, Young's modulus 175 GPa, Poisson's ratio 0.24."]}, "run_times": {"this_calculation": ["The learned potential PET-OMat, finite-difference Hessian to precondition DFT's relaxation, 9 runs (20 atoms): 12 to 16 s each on 4 vCPUs (AMD EPYC), summing to 2.1 min.", "VASP, vdW-DF3-opt2 relaxation in a fixed cell for the elastic constants, 9 runs (20 atoms, 90 k-points): from 2.0 min (2 steps) to 7.0 min (3 steps) on 32 vCPUs, summing to 45 min.", "Together these used 24 vCPU-hours."]}}